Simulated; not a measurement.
{"formula": "Cu2MnV3(PO4)6", "space_group": "P1", "property": "plasma frequency and Fermi velocity", "method": {"name": "r²SCAN+U (U = 1.7 eV on Mn and 1 eV on V)", "program": "The DFT code and BoltzTraP2 26.3.1", "known_error": "In our tests on 28 metals, its plasma frequencies missed the measured ones by 13% in the median and were mostly too high, most of all in the magnets Fe and FeSn, at 1.7 and 2.6 times the measured."}, "notes": ["BoltzTraP2 interpolated the bands from 666 irreducible k-points. The sums over the Fermi surface are at 300 K, without spin–orbit coupling. The plasma frequency is Drude's, unscreened. All electrons are taken to have one mean free path λ, which isn't calculated. Correlations that make electrons heavier are left out.", "These figures depend on the U, and this method can leave a real Mott insulator metallic.", "These are the figures of the magnetic order that is given, and can change much with that order.", "The remaining notes are on the crystal's structure and ground state.", "r²SCAN binds monovalent Cu in oxides too weakly against divalent Cu and the metal, by about 0.1 eV for each Cu atom in our test against measurement. So it makes Cu₂O unstable against CuO and Cu, though the real one is stable.", "r²SCAN+U can choose the wrong magnetic order, or give one to a crystal that really has none.", "With a U, an order of the d orbitals can distort a crystal far more than it really does."], "caution": "Some of these results are doubtful; see the notes after them.", "values": {"plasma_frequency_eV": 0.5, "rms_fermi_velocity_1e5_m_per_s": 0.6, "resistivity_times_mean_free_path_1e-16_ohm_m2": 124, "lowest_plasma_frequency_eV": 0.15, "highest_plasma_frequency_eV": 0.72, "resistivity_times_mean_free_path_along_best_axis_1e-16_ohm_m2": 66.0, "resistivity_times_mean_free_path_along_worst_axis_1e-16_ohm_m2": null, "spin_polarisation_of_current_percent": 100}, "structure": {"cell": {"a": 8.279, "b": 8.381, "c": 8.492, "alpha": 118.15, "beta": 91.58, "gamma": 118.88}, "sites": [["Cu", "1a", 0, 0, 0], ["Cu", "1a", 0.4953, 0.9894, 0.492], ["Mn", "1a", 0.3598, 0.2814, 0.6411], ["V", "1a", 0.1391, 0.7085, 0.8537], ["V", "1a", 0.6401, 0.7093, 0.3538], ["V", "1a", 0.8564, 0.2805, 0.1359], ["P", "1a", 0.0412, 0.7789, 0.241], ["P", "1a", 0.2501, 0.5012, 0.4611], ["P", "1a", 0.4491, 0.2072, 0.9605], ["P", "1a", 0.5492, 0.7874, 0.0356], ["P", "1a", 0.7457, 0.4825, 0.5303], ["P", "1a", 0.9549, 0.1996, 0.7419], ["O", "1a", 0.0536, 0.815, 0.0775], ["O", "1a", 0.0884, 0.3373, 0.2666], ["O", "1a", 0.1134, 0.1704, 0.6825], ["O", "1a", 0.1933, 0.6238, 0.6217], ["O", "1a", 0.2363, 0.9362, 0.3998], ["O", "1a", 0.249, 0.0222, 0.9381], ["O", "1a", 0.3055, 0.3669, 0.4901], ["O", "1a", 0.379, 0.8079, 0.9953], ["O", "1a", 0.4175, 0.6803, 0.4434], ["O", "1a", 0.4439, 0.1872, 0.771], ["O", "1a", 0.4907, 0.424, 0.1225], ["O", "1a", 0.5229, 0.5835, 0.8796], ["O", "1a", 0.5581, 0.8087, 0.2268], ["O", "1a", 0.5814, 0.2998, 0.5429], ["O", "1a", 0.6072, 0.1724, 0.9987], ["O", "1a", 0.6848, 0.6135, 0.4976], ["O", "1a", 0.7484, 0.982, 0.0676], ["O", "1a", 0.7561, 0.0231, 0.5771], ["O", "1a", 0.8114, 0.3744, 0.3714], ["O", "1a", 0.8808, 0.8053, 0.3072], ["O", "1a", 0.9107, 0.655, 0.7229], ["O", "1a", 0.9345, 0.168, 0.9084], ["O", "1a", 0.9846, 0.5456, 0.1629], ["O", "1a", 0.9974, 0.4233, 0.8034]], "relaxed_in": "r²SCAN+U (U = 1.7 eV on Mn and 1 eV on V)", "starting_structure": "a calculated one from the Materials Project"}, "ground_state": {"method": "r²SCAN+U", "program": "dft", "energy_above_hull_meV_per_atom": 39, "magnetic_order": "ferrimagnetic", "kind_of_order_is_decided_in_this_method": false}, "notes_on_the_results": {"notes": ["The plasma frequency is 0.72 eV at 6° from [1−10], 0.46 at 5° from [110] and 0.15 at 2° from the normal to the ab plane, with a root mean square of 0.50.", "The resistivity times λ is 66.0 × 10⁻¹⁶ Ω m² at 10° from [1−10], 123 at 9° from [110] and 1100 normal to the ab plane, with a harmonic mean of 124. A product of over 999 isn't given as a value, since it is only rough, and the k-mesh's noise can make it far too low.", "The mean plasma frequency is 0.50 eV for the majority spin and 0.00 eV for the minority spin, which add in squares. In these sums the two spins have 0.33 and 0.00 states per eV and atom. With one relaxation time, the current's spin polarisation is 100%, in favour of the majority spin.", "A plasma frequency under 0.2 eV may be mostly the k-mesh's noise.", "The remaining notes are on the crystal's structure and ground state.", "The crystal's relaxation began in space group R3 with 36 atoms in the primitive cell, and didn't keep that symmetry.", "The magnetic order is undecided, since the lowest states are too close to rank with confidence.", "The ground state's Fermi level lies about 0.1 eV above a gap of about 0.5 eV, with 1 electron between them for every 36 atoms.", "The crystal comes out as a metal with its U, which suits insulators: a U favours moments, and an order of charges or orbitals that would open a gap can be missed."]}, "run_times": {"this_property": ["r²SCAN+U single point with band energies, 6 runs (36 atoms, 6×6×6 k-mesh, spin-polarised): from 3.9 min (bands at 106 k-points) to 8.4 min (bands at 320 k-points) on 16 vCPUs (AMD EPYC), summing to 38 min.", "BoltzTraP2, band interpolation and Boltzmann transport, 3 runs (36 atoms, 6 bands): from 3 s (106 irreducible k-points) to 3 s (666 irreducible k-points) on 4 vCPUs (AMD EPYC), summing to 9 s.", "Together these used 10 vCPU-hours."]}}